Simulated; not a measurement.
{"formula": "Co2GaGe2", "space_group": "C2/c", "property": "magnetic ground state among collinear orders", "method": {"name": "r²SCAN", "program": "dft", "known_error": "On metals of V to Ni other than oxides and halides in our tests, it told rightly whether a magnet has a net moment or is an antiferromagnet in 82 of 96, made strong magnets' net moments 14% too large on average, and gave moments to 13 of 22 that have no magnetic order. Its competing phases and elements may have used any of our builds. Put on one zero, their energies agreed within 0.13 meV per atom in nine of ten, but about one magnetic run in fifty ended in another state."}, "notes": ["The moments are spins alone, and a site's is that within a sphere whose radius is about 0.4 of its atom's shortest bond.", "A label such as Co1 counts that element's sites, in the structure's order.", "r²SCAN puts the magnetic metals Cr, Fe and Co too low in energy beside many of their compounds, so one that has been made can seem unstable, most of all where that element is among its competing phases.", "Plain r²SCAN's moments in the antiferromagnetic metals that we tested were about right where the measured ones are large, but 1 to 2 μB too high where those are about 2 μB or less. Plain r²SCAN also gives moments, small or large, to many metals that have no magnetic order."], "caution": "Some of these results are doubtful; see the notes after them.", "values": {"magnetic_order": "antiferromagnetic", "kind_of_order_is_decided_in_this_method": true, "net_moment_μB_per_formula_unit": 0.0, "site_moments_μB": {"Co1": [0.93, -0.93], "Co2": [0.26, -0.26]}, "list_of_orders": [{"order": "the ground state's order (spins opposed in none of the Co1–Co1 pairs at 2.58 Å, none of the Co2–Co2 pairs at 3.92 Å and all at 4.08 Å)", "energy_meV_per_magnetic_atom": -5.6}, {"order": "spins opposed in none of the Co1–Co1 pairs at 2.58 Å, all of the Co2–Co2 pairs at 3.92 Å and half at 4.08 Å", "energy_meV_per_magnetic_atom": -4.4}, {"order": "parallel spins (0.9 μB on only half of the Co)", "energy_meV_per_magnetic_atom": 0}, {"order": "spins opposed in all of the Co1–Co1 pairs at 2.58 Å, all of the Co2–Co2 pairs at 3.92 Å and all at 4.08 Å", "energy_meV_per_magnetic_atom": 13.9}]}, "structure": {"cell": {"a": 8.827, "b": 7.56, "c": 4.712, "beta": 115.04}, "sites": [["Co", "4e", 0, 0.0688, 0.25], ["Co", "4e", 0, 0.7071, 0.25], ["Ga", "4e", 0, 0.3867, 0.25], ["Ge", "8f", 0.2186, 0.1074, 0.1083]], "relaxed_in": "r²SCAN", "starting_structure": "a calculated one from the Alexandria database"}, "ground_state": {"method": "r²SCAN", "program": "dft", "energy_above_hull_meV_per_atom": 130}, "notes_on_the_results": {"notes": ["By their coarse meshes of k-points, the list's energies can be several meV off.", "Another structure of this formula, one from Alexandria in space group P-3m1, lies 80 meV per atom below the crystal.", "Spins are parallel out to 4.71 Å, and opposed in all of the Co1–Co1 pairs at 4.87 Å and in all at 5.81 Å. That leaves out the Co atoms with smaller moments. The spins form alternating (100) layers, 4.0 Å apart.", "This is the lowest state found from 12 collinear starts. The list's distances and energies, per magnetic atom, are from rougher runs with fewer k-points, on the structure relaxed from parallel spins. With the full k-points, and relaxed only where that promised a gain, this state lies 7.1 meV per magnetic atom below parallel spins. Relaxing this order promised next to no gain, so its structure is the one to which the parallel start relaxed. The list leaves out further states, from +5.9 up. The atoms that count as magnetic here are half of the Co."]}}